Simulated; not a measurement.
{"formula": "KMn(CO3)F", "space_group": "P-6c2", "property": "phonon spectrum", "method": {"name": "harmonic phonons by finite displacements in r²SCAN+U", "program": "The DFT code for the forces and phonopy 4.13 for the interpolation, with our own scripts for the force constants and sums", "known_error": "In our tests of r²SCAN on magnetic insulators, mostly with a U, the highest optical frequency at Γ, without any longitudinal shift, was typically 1% from the measured one and at worst 35% (17 crystals), and the entropy, which lacks the spins' part, up to 22% too low (4)."}, "notes": ["The force constants are from frozen waves at 6 distinct wavevectors, on a superlattice that is at least 10 Å across.", "Its magnetic state has less symmetry than its space group, as has any distortion that comes with it, which can split modes, and where it makes two kinds of one named point, the softer is listed.", "The LO–TO splitting is from Born charges and ε∞ found by perturbation theory with PBEsol+U, on the crystal as relaxed in PBEsol+U, with a U of 3.9 eV on Mn, so the longitudinal modes and the highest frequency are less sure than the rest.", "The optical frequencies at Γ are without the shift of the longitudinal modes.", "The sums over the modes are given whether or not the crystal survives to each temperature, and leave out anharmonicity, thermal expansion and the spins' part.", "An instability between the calculated wavevectors could be missed, as could a weak one to a uniform strain.", "The Debye temperature is that of a Debye spectrum with the same mean frequency, and can lie far from the usual one, which rests on the sound waves.", "The dispersion's lines are in the reciprocal axes of the conventional cell, and run from Γ up to the wave that doubles the primitive cell. A point with * is interpolated, which is least sure for the lowest branches, and can make a real mode imaginary. At ζ = 0 the longitudinal modes have their shift for that direction. The moments make some equivalent directions unlike. Each line is only one of those, and its indices don't say which.", "The remaining notes are on the crystal's structure and ground state.", "In our tests on oxides of divalent Mn or Ni, the gap in r²SCAN with a U was mostly too narrow, by up to 1.8 eV.", "r²SCAN+U can choose the wrong magnetic order, or give one to a crystal that really has none."], "values": {"has_imaginary_modes": false, "highest_frequency_cm-1": 1535, "optical_frequencies_at_gamma_cm-1": [89, 89, 95, 95, 105, 105, 125, 125, 155, 158, 158, 167, 177, 189, 189, 189, 212, 212, 242, 261, 262, 262, 262, 273, 279, 379, 428, 726, 726, 726, 726, 840, 850, 1091, 1091, 1441, 1441, 1446, 1446], "highest_longitudinal_frequency_at_gamma_cm-1": 1535, "frequencies_at_zone_boundary_cm-1": {"A": [47, 47, 47, 47, 105, 105, 110, 110, 110, 110, 137, 137, 137, 137, 187, 187, 203, 203, 203, 203, 237, 237, 262, 262, 262, 262, 267, 267, 445, 445, 726, 726, 726, 726, 848, 848, 1091, 1091, 1444, 1444, 1444, 1444], "M": [48, 57, 63, 76, 79, 92, 114, 115, 120, 122, 126, 132, 163, 171, 172, 178, 183, 201, 204, 220, 221, 221, 254, 272, 275, 277, 316, 321, 380, 392, 721, 721, 728, 730, 841, 848, 1091, 1092, 1458, 1459, 1478, 1528], "L": [48, 48, 78, 78, 92, 92, 107, 107, 135, 135, 142, 142, 157, 157, 162, 162, 198, 198, 216, 216, 234, 234, 241, 241, 273, 273, 318, 318, 392, 392, 721, 721, 729, 729, 845, 845, 1091, 1091, 1458, 1458, 1502, 1502]}, "dispersion_cm-1": {"(ζ, 0, 0)": {"ζ = 0": [0, 0, 0, 89, 89, 95, 95, 105, 105, 125, 146, 155, 158, 164, 167, 177, 189, 189, 189, 212, 212, 242, 261, 262, 262, 273, 279, 335, 379, 428, 726, 726, 726, 729, 840, 850, 1091, 1091, 1441, 1441, 1446, 1535], "ζ = 1/4*": [43, 48, 75, 75, 82, 100, 103, 113, 115, 120, 129, 146, 161, 175, 177, 178, 183, 187, 197, 209, 215, 217, 256, 267, 269, 278, 305, 329, 379, 408, 724, 724, 727, 730, 841, 849, 1090, 1091, 1450, 1452, 1463, 1532], "ζ = 1/2": [48, 57, 63, 76, 79, 92, 114, 115, 120, 122, 126, 132, 163, 171, 172, 178, 183, 201, 204, 220, 221, 221, 254, 272, 275, 277, 316, 321, 380, 392, 721, 721, 728, 730, 841, 848, 1091, 1092, 1458, 1459, 1478, 1528]}, "(ζ, ζ, 0)": {"ζ = 0": [0, 0, 0, 89, 89, 95, 95, 105, 105, 125, 146, 155, 158, 164, 167, 177, 189, 189, 189, 212, 212, 242, 261, 262, 262, 273, 279, 335, 379, 428, 726, 726, 726, 729, 840, 850, 1091, 1091, 1441, 1441, 1446, 1535], "ζ = 1/3*": [16, 45, 73, 77, 82, 106, 106, 113, 125, 127, 131, 139, 159, 165, 180, 181, 196, 196, 200, 200, 202, 238, 243, 273, 285, 285, 316, 322, 380, 389, 720, 723, 726, 728, 841, 848, 1091, 1093, 1468, 1472, 1490, 1499], "ζ = 1/2": [48, 57, 63, 76, 79, 92, 114, 115, 120, 122, 126, 132, 163, 171, 172, 178, 183, 201, 204, 220, 221, 221, 254, 272, 275, 277, 316, 321, 380, 392, 721, 721, 728, 730, 841, 848, 1091, 1092, 1458, 1459, 1478, 1528]}, "(0, 0, ζ)": {"ζ = 0": [0, 0, 0, 89, 89, 95, 95, 105, 105, 125, 125, 155, 158, 158, 167, 177, 189, 189, 212, 212, 240, 242, 261, 262, 262, 262, 273, 279, 428, 454, 726, 726, 726, 726, 845, 850, 1091, 1091, 1441, 1441, 1446, 1446], "ζ = 1/4*": [23, 23, 57, 71, 71, 102, 102, 114, 114, 125, 125, 142, 151, 151, 166, 190, 194, 195, 209, 209, 238, 241, 262, 262, 262, 262, 271, 272, 434, 452, 726, 726, 726, 726, 846, 849, 1091, 1091, 1442, 1442, 1446, 1446], "ζ = 1/2": [47, 47, 47, 47, 105, 105, 110, 110, 110, 110, 137, 137, 137, 137, 187, 187, 203, 203, 203, 203, 237, 237, 262, 262, 262, 262, 267, 267, 445, 445, 726, 726, 726, 726, 848, 848, 1091, 1091, 1444, 1444, 1444, 1444]}}, "density_of_states": {"bin_width_cm-1": 100, "percent_of_modes": [14, 29, 19, 8, 1, 0, 0, 10, 5, 0, 5, 0, 0, 0, 8, 2]}, "mean_frequency_cm-1": 434, "mean_frequency_by_element_cm-1": {"K": 131, "Mn": 194, "C": 1009, "O": 499, "F": 210}, "debye_temperature_of_the_mean_frequency_K": 833, "widest_gap_cm-1": 348, "branch_groups": [{"branches": 28, "range_cm-1": [0, 335], "kinetic_energy_percent": {"O": 38, "K": 21, "Mn": 21, "F": 16}}, {"branches": 2, "range_cm-1": [379, 454], "kinetic_energy_percent": {"F": 83}}, {"branches": 4, "range_cm-1": [720, 730], "kinetic_energy_percent": {"O": 93}}, {"branches": 2, "range_cm-1": [840, 850], "kinetic_energy_percent": {"C": 79, "O": 21}}, {"branches": 2, "range_cm-1": [1090, 1093], "kinetic_energy_percent": {"O": 100}}, {"branches": 4, "range_cm-1": [1441, 1535], "kinetic_energy_percent": {"C": 73, "O": 27}}], "zero_point_energy_meV_per_atom": 80.8, "vibrational_free_energy_meV_per_atom": {"50 K": 80, "100 K": 78, "200 K": 65, "298 K": 44, "600 K": -53, "1000 K": -234}, "vibrational_entropy_J_per_K_mol_atoms": {"50 K": 2.4, "100 K": 7.6, "200 K": 16.7, "298 K": 23.5, "600 K": 37.4, "1000 K": 49.0}, "isochoric_heat_capacity_J_per_K_mol_atoms": {"50 K": 4.8, "100 K": 10.5, "200 K": 15.6, "298 K": 18.0, "600 K": 21.8, "1000 K": 23.5}, "isochoric_specific_heat_at_298_K_J_per_g_K": 0.728, "mean_on_site_force_constant_N_per_m": {"K": 44, "Mn": 157, "C": 902, "O": 392, "F": 68}, "rms_displacement_along_one_axis_at_298_K_Å": {"K": 0.132, "Mn": 0.109, "C": 0.101, "O": 0.131, "F": 0.175}, "rms_displacement_along_one_axis_at_0_K_Å": {"K": 0.062, "Mn": 0.048, "C": 0.055, "O": 0.067, "F": 0.081}, "rms_displacement_by_axis_at_298_K_Å": {"K": {"c": 0.112, "perpendicular to c": 0.141}, "Mn": {"c": 0.091, "perpendicular to c": 0.117}, "C": {"c": 0.111, "perpendicular to c": 0.095}, "O": {"c": 0.158, "perpendicular to c": 0.115}, "F": {"c": 0.093, "perpendicular to c": 0.204}}}, "structure": {"cell": {"a": 5.118, "c": 8.456}, "sites": [["K", "2a", 0, 0, 0], ["Mn", "2d", "1/3", "2/3", 0.25], ["C", "2f", "2/3", "1/3", 0.25], ["O", "6k", 0.3949, 0.1094, 0.25], ["F", "2c", "1/3", "2/3", 0]], "relaxed_in": "r²SCAN+U (U = 1.7 eV on Mn)", "starting_structure": "a calculated one from the Open Quantum Materials Database"}, "ground_state": {"method": "r²SCAN+U", "program": "dft", "energy_above_hull_meV_per_atom": 0, "magnetic_order": "antiferromagnetic"}, "notes_on_the_results": {"notes": ["The zone's boundary is listed only where a wave doubles the cell. The softest mode there has 31% of its kinetic energy on Mn, 29% on O, 21% on K and 13% on F, and moves the atoms mostly perpendicular to c.", "The forces are those of its calculated antiferromagnetic order at 0 K."]}, "run_times": {"this_property": ["r²SCAN+U single point (28 atoms, 32 k-points, spin-polarised): 48 s on 4 vCPUs (AMD EPYC).", "r²SCAN+U single point, 111 runs (spin-polarised): from 11 s (28 atoms, 32 k-points) to 39 s (56 atoms, 16 k-points) on 16 vCPUs, summing to 40 min.", "PBEsol+U single point (28 atoms, 24 k-points, spin-polarised): 20 s on 4 vCPUs (AMD EPYC).", "PBEsol+U single point (28 atoms, 90 k-points, spin-polarised): 17 s on 16 vCPUs (AMD EPYC).", "PBEsol+U relaxation (28 atoms, 24 k-points, spin-polarised, 5 steps): 13 s on 16 vCPUs (AMD EPYC).", "PBEsol+U single point with band energies, 2 runs (28 atoms, 90 k-points, spin-polarised): 20 s (bands at 15 k-points) and 36 s (bands at 55 k-points) on 16 vCPUs (AMD EPYC).", "PBEsol+U DFPT permittivity and Born charges with their ground state (28 atoms, 24 k-points, further k-points of its own for the field's response, spin-polarised): 30 s on 16 vCPUs (AMD EPYC).", "phonopy, phonon spectrum and thermal properties from given force constants (14 atoms): 3 s on 4 vCPUs (AMD EPYC).", "phonopy, phonon density of states from given force constants (14 atoms): 2 s on 4 vCPUs (AMD EPYC).", "phonopy, phonon dispersion from given force constants (14 atoms): 1 s on 4 vCPUs (AMD EPYC).", "Together these used 11 vCPU-hours."]}}